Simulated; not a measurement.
{"formula": "Sc2Pt4Si3", "space_group": "Cmce", "property": "optical response and colour of a metal", "method": {"name": "r²SCAN", "program": "dft", "known_error": "In our tests on 21 metals, its reflectance near 633 nm missed the measured one by 4 percentage points in the median, but by 19 to 28 in copper, TiN and AuAl₂, and in an earlier test by 38 in VN."}, "notes": ["The spectrum is that of independent particles, without local fields or spin–orbit coupling. The free electrons' damping isn't calculated, but taken as 0.1 eV. The transitions between bands are smeared by 0.1 eV, and their lifetimes, which would smooth peaks and dips, are left out.", "A reflectance is a flat surface's at normal incidence, and the colour is that of its mirror reflection in daylight. They and ε are means over polarisations. The film is free-standing and has that mean ε, and the sunlight is AM1.5G. The sphere is far smaller than the wavelength, and a value for a range is a mean over photon energy.", "The lowest plasmon is taken as the first energy at which ε₁ rises through zero with an ε₂ under 2, or under 5 if that zero is sharp. The strongest peak of energy loss can lie far higher. Over 8 eV ε₁ often grazes zero, so the plasmon can be many eV wide, and another zero could have counted. Its energy hasn't been tested against measurement."], "structure": {"cell": {"a": 5.431, "b": 14.558, "c": 7.166}, "sites": [["Sc", "8f", 0, 0.1014, 0.3969], ["Pt", "8e", 0.25, 0.4368, 0.25], ["Pt", "8f", 0, 0.1797, 0.0253], ["Si", "4a", 0, 0, 0], ["Si", "8e", 0.25, 0.2649, 0.25]], "relaxed_in": "r²SCAN", "starting_structure": "a calculated one from the Alexandria database"}, "values": {"unscreened_plasma_energy_of_free_electrons_eV": 2.99, "least_unscreened_plasma_energy_over_polarisations_eV": 2.93, "polarisation_of_plasmon_and_onset": "none, as they are those of the mean ε", "lowest_plasmon_eV": 19.55, "interband_onset_eV": null, "reflectance_percent": {"450 nm": 43, "550 nm": 47, "633 nm": 50, "650 nm": 51}, "permittivity_at_633_nm": {"ε1": 1.0, "ε2": 17}, "interband_ε2": {"0.5 eV": 68, "0.75 eV": 31, "1 eV": 27, "1.25 eV": 29, "1.5 eV": 25, "2 eV": 16, "3 eV": 12, "5 eV": 10}, "colour_CIELAB": {"L*": 74, "a*": 2, "b*": 4, "C*": 4}, "sunlight_absorbed_by_an_opaque_piece_percent": 47, "daylight_through_a_10_nm_film_percent": 29, "width_of_hyperbolic_range_eV": 0.0, "absorption_of_a_small_sphere_in_water_um2_per_um3": {"400 to 700 nm": 15, "700 to 1350 nm": 5.3}, "mean_interband_ε2_from_800_to_2500_nm": 32}, "ground_state": {"method": "r²SCAN", "program": "dft", "energy_above_hull_meV_per_atom": 74, "magnetic_order": "none"}, "notes_on_the_results": {"notes": ["The free electrons' plasma energy is 2.99 eV (3.0 along a, 3.0 along b and 2.9 along c). The mean ε₁ first rises through zero at 0.88 eV, but with an ε₂ of 28 that is too damped to count as a plasmon. The lowest zero that is sharp, or has little loss, is the plasmon at 19.55 eV.", "The mean ε₂ of the transitions between bands is already over 1 at 0.3 eV, the lowest energy that is looked at, so no onset is given. A clear window, in which it stays under 1 just above the plasmon, is looked for only where the plasmon lies under 5 eV.", "At 633 nm, by axis, ε is 4.3 + 18i along a, 0.66 + 14i along b and −1.9 + 17i along c. Depending on the polarisation, it reflects 49% along a, 48% along b and 53% along c, a contrast of 5 points.", "The absorption of a small sphere of it in water has no strong, clear peak between 0.5 and 5 eV, but rises to 46 μm² per μm³ by 5 eV. The sphere's plasmon needs ε₁ near −3.5 and a small ε₂.", "From 4.55 eV to 6.03 eV, ε₁ is negative for one polarisation and positive for another, and that is the widest of several such stretches. But to count as hyperbolic it has to be larger in size than ε₂ in both, and no such range is 0.05 eV wide. Within that stretch it comes nearest at 4.68 eV, where ε is −0.47 + 10i along a, 1.5 + 12i along b and 0.41 + 13i along c."]}, "run_times": {"this_property": ["r²SCAN single point with independent-particle optics (18 atoms, 216 k-points, 108-point k-mesh for the optics, 253 bands, k·p interpolation between the k-points): 79 s on 16 vCPUs (Intel Xeon)."]}}